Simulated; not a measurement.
{"formula": "Zn2Te3O8", "space_group": "C2/c", "property": "the electronic and static permittivities, Born charges and optical vibrations at Γ", "method": {"name": "the dielectric response, starting from the crystal as relaxed in HSE06", "program": "our DFT code", "run_in": "HSE06", "by_quantity": ["birefringence: HSE06, of the electrons alone, at long wavelengths; in size", "refractive index: HSE06, of the electrons alone, at long wavelengths"], "in_general": "Perturbation theory gives the electronic permittivity and, except in most magnets, the Born charges. Where it can't take the ground state's functional, another stands in. Harmonic vibrations give the ions' part. Against measurements, r²SCAN's electronic permittivity was typically 5% off (HSE06's 2%), at worst 31% high or 66% low, and the top frequency 3%. Across 120 crystals, r²SCAN's static permittivity was typically 4% off below 20, and 21% above. Our DFT code gives the electrons' response and force constants. A repeat uses VASP. Our own scripts take slopes where runs give only forces or Berry phases, impose symmetry and sum rules, find the modes, and apply Gonze and Lee's formulas.", "caveats": ["Our DFT code calculated the response to a field and the vibrations at Γ by perturbation theory in HSE06, for the relaxed crystal. The force constants come from a coarser k-mesh than usual, and are corrected by the change that r²SCAN shows between the two. The field's k-mesh was a little too coarse. So the response is corrected by two thirds of the change that r²SCAN shows from that mesh to a converged one, since HSE06's electronic permittivity changed by about that share in our tests.", "Those differ slightly, which adds to the error of any difference between the runs, and can by itself fail a check."]}, "structure": {"cell": {"a": 12.837, "b": 5.214, "c": 11.957, "beta": 99.9}, "sites": [["Zn", "8f", 0.2247, 0.2299, 0.339], ["Te", "4e", 0, 0.8856, 0.25], ["Te", "8f", 0.1391, 0.207, 0.0547], ["O", "8f", 0.0808, 0.1045, 0.3537], ["O", "8f", 0.1132, 0.0856, 0.645], ["O", "8f", 0.1976, 0.3993, 0.1832], ["O", "8f", 0.2364, 0.5218, 0.459]], "relaxed_in": "HSE06", "starting_structure": "a measured one from the Crystallography Open Database"}, "values": {"electronic_permittivity": 3.71, "static_permittivity": 15.7, "refractive_index": 1.925, "birefringence": 0.235, "lowest_optical_vibration_at_Γ_in_cm⁻¹": 44, "highest_vibration_at_Γ_without_the_longitudinal_shift_in_cm⁻¹": 777, "highest_vibration_at_Γ_with_the_longitudinal_shift_in_cm⁻¹": 794}, "notes_on_the_results": {"notes": ["Our DFT code calculated the response to a field and the vibrations at Γ by perturbation theory in HSE06, for the relaxed crystal. The force constants come from a coarser k-mesh than usual, and are corrected by the change that r²SCAN shows between the two. The field's k-mesh was a little too coarse. So the response is corrected by two thirds of the change that r²SCAN shows from that mesh to a converged one, since HSE06's electronic permittivity changed by about that share in our tests. Uncorrected, its mean is 3.68.", "Electronic permittivity ε∞, with the ions held: 3.36 along b, and from 3.49 to 4.27 in the plane of a and c, with a mean of 3.71. Well below the gap and above the vibrations, the mean gives a refractive index of 1.925, and the birefringence is 0.235.", "Born charges in e, as means over directions, with their range over an element's sites: Zn +2.44, Te +3.79 to +3.82, O −2.32 to −1.85.", "Static permittivity, with the ions free and the cell held: 8.32 along b, and from 11.0 to 27.9 in the plane of a and c, with a mean of 15.7. Of the 12.0 that the ions add to the mean, 2.48 comes from the vibration at 209 cm⁻¹ (kinetic energy 49% O, 27% Zn and 24% Te), 1.61 from that at 133 cm⁻¹ (44% Te, 29% O and 27% Zn) and 1.56 from that at 154 cm⁻¹ (47% O, 38% Te and 15% Zn). The lowest vibration that adds 0.1 or more is at 103 cm⁻¹ (44% Te, 42% Zn and 15% O), and adds 0.30. The polar vibrations' mean frequency, weighted by what each adds and taken over inverse squares, is 168 cm⁻¹.", "Optical vibrations at Γ, without the longitudinal shift, run from 44 to 777 cm⁻¹, and number 75. The lowest one's kinetic energy is 55% Te, 24% Zn and 21% O, and the highest one's 93% O. With the field that a long polar wave brings, the highest frequency in any direction is 794 cm⁻¹."]}, "run_times": {"this_calculation": ["Our DFT code, HSE06 DFPT Γ-point phonons with their ground state (26 atoms, 15 k-points): 10 min on 32 vCPUs (Intel Xeon).", "Our DFT code, r²SCAN DFPT Γ-point phonons with their ground state, 2 runs (26 atoms): 26 s (15 k-points) and 68 s (24 k-points) on 16 vCPUs (AMD EPYC).", "Our DFT code, HSE06 single point (26 atoms, 9 k-points): 27 s on 16 vCPUs (Intel Xeon).", "Our DFT code, HSE06 DFPT permittivity and Born charges with their ground state (26 atoms, 9 k-points): 7.9 min on 16 vCPUs (AMD EPYC).", "Our DFT code, r²SCAN DFPT permittivity and Born charges with their ground state (26 atoms, 9 k-points): 2.1 min on 16 vCPUs (Intel Xeon).", "Our DFT code, r²SCAN DFPT permittivity and Born charges with their ground state (26 atoms, 24 k-points, 24-point k-mesh for the density and further k-points of its own for the field's response): 33 s on 16 vCPUs (AMD EPYC).", "Together these used 8.6 vCPU-hours."]}}